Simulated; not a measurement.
{"formula": "ZrW2O8", "space_group": "P2_13", "property": "the elastic constants, and the bulk, shear and Young's moduli", "method": {"name": "small strains, starting from the crystal as relaxed in r²SCAN", "program": "our DFT code", "run_in": "r²SCAN", "as_run": ["Our DFT code strained the relaxed crystal, in r²SCAN."], "in_general": "The cell is strained slightly along each independent direction, its atoms are relaxed, and the elastic constants are read from the stresses, in the ground state's own method and magnetic order. The moduli are Hill's means for a dense polycrystal at 0 K. They say how a perfect crystal gives at first, and nothing of when it yields or breaks. Our DFT code, VASP or ABINIT gives the forces and stresses, and our own scripts fit the constants to them. Outside our DFT code they also relax the atoms, and they correct VASP's stress for its cutoff."}, "notes": ["Our DFT code strained the relaxed crystal, in r²SCAN."], "structure": {"cell": {"a": 9.21}, "sites": [["Zr", "4a", 0.2516, 0.2516, 0.2516], ["W", "4a", 0.5914, 0.5914, 0.5914], ["W", "4a", 0.8497, 0.8497, 0.8497], ["O", "4a", 0.484, 0.484, 0.484], ["O", "4a", 0.7409, 0.7409, 0.7409], ["O", "12b", 0.036, 0.8064, 0.8166], ["O", "12b", 0.0442, 0.3036, 0.188]], "relaxed_in": "r²SCAN", "starting_structure": "a measured one from the Crystallography Open Database"}, "values": {"bulk_modulus_in_GPa": 100, "shear_modulus_in_GPa": 32, "Young's_modulus_in_GPa": 88}, "notes_on_the_results": {"notes": ["Elastic constants in GPa (atoms relaxed under strains of about 1%): C₁₁ = 155, C₁₂ = 72.0, C₄₄ = 27.4.", "A polycrystal, by Hill's mean: bulk modulus 99.5 GPa, shear modulus 32.3 GPa, Young's modulus 87.5 GPa, Poisson's ratio 0.35."]}, "run_times": {"this_calculation": ["Our DFT code, r²SCAN relaxation in a fixed cell for the elastic constants, 2 runs (44 atoms, 32 k-points, 6 steps): 6 s each on one H100 GPU.", "Our DFT code, r²SCAN relaxation in a fixed cell for the elastic constants (44 atoms, 32 k-points, 3 steps): 89 s on 16 vCPUs (Intel Xeon).", "Together these used 24 vCPU-minutes and 12 s of an H100."]}}